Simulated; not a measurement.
{"formula": "CaMg3Zn4", "space_group": "Pmma", "property": "Bader charges", "method": {"name": "r²SCAN, with Bader's analysis of the density", "program": "our DFT code", "known_error": "In our tests on over 100 crystals, our DFT code's and VASP's mean charges of an element differed by 0.01 e in the median, and by about 0.3 e at most, in perchlorates, where our DFT code's match a calculation with all the electrons."}, "notes": ["Sites are numbered by element in the order of the structure's list, and are given only where an element's atoms differ by 0.05 e or more.", "A Bader charge is not an oxidation state: in a salt it's usually smaller, and in an alloy it also counts how the atoms share the space.", "Our own script averages the atoms' charges, and gives any maximum of the density on a bond between two like atoms of a non-metal or metalloid to those atoms.", "Electrons between the atoms, as in an electride, count as an atom's unless the density has a maximum there."], "structure": {"cell": {"a": 9.289, "b": 6.658, "c": 5.037}, "sites": [["Ca", "2a", 0, 0, 0], ["Mg", "2b", 0, 0.5, 0], ["Mg", "2e", 0.25, 0, 0.4684], ["Mg", "2f", 0.25, 0.5, 0.3521], ["Zn", "4h", 0, 0.2864, 0.5], ["Zn", "4k", 0.25, 0.2944, 0.8488]], "relaxed_in": "r²SCAN", "starting_structure": "a calculated one from the Alexandria database"}, "values": {"mean_charges_e": {"Ca": 1.31, "Mg": 1.41, "Zn": -1.38}, "charges_of_unlike_sites_e": {"Mg1": 1.45, "Mg2": 1.26, "Mg3": 1.5, "Zn1": -1.44, "Zn2": -1.33}, "mean_basin_volumes_Å3": {"Ca": 14.7, "Mg": 8.1, "Zn": 29.2}}, "ground_state": {"method": "r²SCAN", "program": "our DFT code", "energy_above_hull_meV_per_atom": 89, "magnetic_order": "none"}, "run_times": {"this_property": ["Our DFT code, r²SCAN single point with Bader charges (16 atoms, 280 k-points): 20 s on 16 vCPUs (Intel Xeon)."]}}